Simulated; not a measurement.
{"formula": "Rb3AuBi2", "space_group": "C2/c", "property": "Bader charges", "method": {"name": "r²SCAN+rVV10, with Bader's analysis of the density", "program": "our DFT code", "known_error": "In our tests on over 100 crystals, our DFT code's and VASP's mean charges of an element differed by 0.01 e in the median, and by about 0.3 e at most, in perchlorates, where our DFT code's match a calculation with all the electrons."}, "notes": ["A Bader charge is not an oxidation state: in a salt it's usually smaller, and in an alloy it also counts how the atoms share the space.", "Our own script averages the atoms' charges, and gives any maximum of the density on a bond between two like atoms of a non-metal or metalloid to those atoms.", "The values leave out spin–orbit coupling.", "The remaining notes are on the crystal's structure and ground state.", "With spin–orbit coupling a gap in r²SCAN+rVV10 is usually too narrow, so it needn't be nearer the real one than the gap without."], "caution": "The crystal's structure or ground state is in some doubt; see the notes after the results.", "values": {"mean_charges_e": {"Rb": 0.73, "Au": -0.77, "Bi": -0.71}, "mean_basin_volumes_Å3": {"Rb": 30.5, "Au": 38.2, "Bi": 52.6}}, "structure": {"cell": {"a": 11.926, "b": 7.205, "c": 12.057, "beta": 114.98}, "sites": [["Rb", "4e", 0, 0.1932, 0.25], ["Rb", "8f", 0.1981, 0.0926, 0.0735], ["Au", "4e", 0, 0.6745, 0.25], ["Bi", "8f", 0.1031, 0.3745, 0.5871]], "relaxed_in": "r²SCAN+rVV10", "starting_structure": "a calculated one from the Alexandria database"}, "ground_state": {"method": "r²SCAN+rVV10", "program": "our DFT code", "energy_above_hull_meV_per_atom": 38, "magnetic_order": "none"}, "notes_on_the_results": {"notes": ["The remaining notes are on the crystal's structure and ground state.", "Spin–orbit coupling narrows the gap in r²SCAN+rVV10 little, if at all. In our tests on such compounds of Pb, Bi or Po, that gap was typically 20 to 30% narrower than HSE06's, which may itself be too wide."]}, "run_times": {"this_property": ["Our DFT code, r²SCAN+rVV10 single point with Bader charges (12 atoms, 96 k-points): 19 s on 16 vCPUs (Intel Xeon)."]}}